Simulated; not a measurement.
{"material": "Fm-3m CoSi₂(111) on P6₃/mcm Ti₅Si₃(0001)", "family": "joints between two conductors", "design": {"substrate": "Ti5Si3", "film": "CoSi2", "fit": 1}, "method": "One abrupt interface between two stoichiometric slabs in vacuum, at 0 K, with the film strained to the substrate. Indices are on the axes of each space group's standard setting. Each crystal was relaxed beforehand in r²SCAN+rVV10 in VASP. The learned potential PET-MAD ranked its faces and endings, and with D3 chose the arrangement, and but for magnetic metals and some other magnets set the film's thinning and inner displacements and each slab's far face, which DFT holds as they are. r²SCAN+rVV10 in our DFT code (PAW, 480 eV, dipole correction) relaxed up to 6 Å on each side of the interface, and the same atoms of each slab alone, for up to three pairs of endings. The values are those of the pair with the highest work of separation less the cost of its two cuts, which is the potential's less what the bare slabs gain in DFT.", "check_against_measurements": {"summary": "The works were compared with published values for 30 pairs. The 6 pairs of solid elements, whose values rest on estimated surface energies, were 0.27 J/m² off (root mean square), but the 24 of a metal on a carbide, nitride or boride, mostly measured as liquid drops and then raised by 28% (the median by which the solid metals' calculated surface energies exceed their liquids' measured surface tensions), were 1.3 J/m² too high on average, and their differences hardly beat predicting none (1.15 against 1.26 J/m²). The work functions of 41 faces, nearly all of elements, were 0.31 eV off, and 0.11 eV too low on average. Works between other compounds, and the distance, are unchecked. About a fifth of the library was added after this comparison: most of its magnets, ordered alloys and semimetals, every crystal of over 24 atoms, and those with Pr, Nd or a noble gas.", "properties": {"work of separation": {"bar": "missed, with an error in a change of 1.18 J/m², against a bar of 0.45 and 1.44 for predicting no change", "least_change_taken_as_resolved": "1.45 J/m²"}, "contact potential": {"bar": "missed, with an error in a change of 0.41 eV, against a bar of 0.30 and 0.82 for predicting no change", "least_change_taken_as_resolved": "0.45 eV"}}}, "warnings": ["Nothing tests how far the two crystals would react in time, or whether this interface could be grown. Other faces, endings or oxygen contents can give very different values."], "substrate": {"formula": "Ti5Si3", "space_group": "P6_3/mcm", "lattice_lengths_A": [7.44, 7.44, 5.104], "face": "(0001)", "cells_in_the_ending": 1, "outer_planes_before_relaxing": "Ti₂, Ti₃Si₃ at 1.3 Å, Ti₂ at 2.6 Å", "on_the_relaxed_bare_face": "each element's outermost atom lies at a depth of 0.0 Å for Ti and 1.1 Å for Si", "bare_work_function_eV": 2.91}, "film": {"formula": "CoSi2", "space_group": "Fm-3m", "lattice_lengths_A": [5.308, 5.308, 5.308], "face": "(111)", "cells_in_the_ending": 1, "outer_planes_before_relaxing": "Si, Co at 0.8 Å, Si at 1.5 Å", "on_the_relaxed_bare_face": "each element's outermost atom lies at a depth of 0.0 Å for Si and 0.7 Å for Co", "note": "The lattice lengths are the unstrained crystal's, and the bare levels the strained film's.", "bare_work_function_eV": 5.23}, "fit": "4 cells of CoSi₂(111) on 1 of Ti₅Si₃(0001), with [1-10] along [11-20], in 47.9 Å² and 88 atoms; the film is strained by −0.9% and −0.9% in the plane and +0.8% along its normal", "values": {"work_of_separation_J_per_m2": 3.48, "shortest_distance_across_A": 2.32, "contact_potential_eV": 2.32}, "standard_errors": {}, "definitions": {"work_of_separation_J_per_m2": "The energy to part the interface into two relaxed slabs, with the film still strained.", "shortest_distance_across_A": "The shortest distance between an atom of the substrate and one of the film.", "contact_potential_eV": "The film's work function less the substrate's, on the bare faces that join."}, "search": ["the learned potential PET-MAD, with D3's dispersion, relaxed 32 placings of 3 pairs of endings, and has a work of separation of 3.70 J/m² for this one", "Ti₅Si₃ ends, before relaxing and in one cell of its face, in Ti₂, Ti₃Si₃ at 1.3 Å, Ti₂ at 2.6 Å", "CoSi₂ ends, before relaxing and in one cell of its face, in Si, Co at 0.8 Å, Si at 1.5 Å"], "other_endings": ["in the same DFT with Ti₅Si₃ ending in Ti, Ti₃Si₃ at 1.3 Å, Ti₂ at 2.6 Å (the cut goes through a plane of Ti₂, and leaves it partly filled, with Ti), which ranks 0.12 J/m² behind: contact potential +1.98 eV and work of separation 3.39 J/m², with a bare work function of 3.25 eV for Ti₅Si₃ and Si–Si nearest across (its joined cell's furthest atom, of Co, moved 0.26 Å)", "in the same DFT with Ti₅Si₃ ending in Ti₃Si₃, Ti₂ at 1.3 Å, Ti₃Si₃ at 2.6 Å, which ranks 0.49 J/m² behind: contact potential +0.82 eV and work of separation 2.98 J/m², with a bare work function of 4.41 eV for Ti₅Si₃ and Si–Si nearest across (its joined cell's furthest atom, of Ti, moved 0.63 Å)"], "bonding": "shortest distance across 2.32 Å (Co–Ti, the film's atom first); contacts within 1.17 times their covalent radii and 0.7 Å of both atoms' shortest: Co–Ti 14.6 per nm² at 2.32–3.17 Å, Si–Ti 27.1 per nm² at 2.50–3.03 Å", "structure": {"cell_A": [[7.44, 0.0, 0.0], [-3.72, 6.443, 0.0], [0.0, 0.0, 38.4]], "symbols": "Ti Ti Ti Si Si Si Ti Ti Ti Ti Ti Si Si Si Ti Ti Ti Ti Ti Si Si Si Ti Ti Ti Ti Ti Si Si Si Ti Ti Ti Ti Ti Si Si Si Ti Ti Si Co Si Si Co Si Si Co Si Si Co Si Si Co Si Si Co Si Si Co Si Si Co Si Si Co Si Si Co Si Si Co Si Si Co Si Si Co Si Si Co Si Si Co Si Si Co Si", "substrate_atoms": 40, "positions_from_the_learned_potential_A": [[-2.81, 4.87, 7.74], [5.63, 0.0, 7.74], [0.91, 1.57, 7.73], [-1.45, 2.51, 7.64], [2.9, 0.0, 7.64], [2.27, 3.94, 7.64], [-0.0, 4.3, 8.7], [3.72, 2.15, 8.7], [6.52, 1.6, 10.16], [-1.87, 6.44, 10.15], [2.8, 4.84, 10.16], [-2.25, 3.9, 10.12], [4.51, 0.0, 10.12], [1.47, 2.54, 10.12], [3.72, 2.15, 11.39], [-0.0, 4.29, 11.39], [4.65, 4.83, 12.67], [1.86, 6.44, 12.67], [0.93, 1.61, 12.67], [-1.46, 2.53, 12.67], [-0.8, 6.44, 12.67], [2.26, 3.92, 12.67], [0.0, 4.3, 13.94], [3.72, 2.15, 13.94], [6.52, 1.59, 15.2], [1.83, 0.0, 15.2], [2.8, 4.85, 15.2], [-2.25, 3.92, 15.24], [0.8, 6.43, 15.24], [1.45, 2.54, 15.24], [3.72, 2.15, 16.41], [-0.0, 4.3, 16.5], [-2.79, 4.85, 17.84], [1.87, 6.44, 17.85], [0.92, 1.61, 17.85], [-1.46, 2.56, 17.69], [-0.77, 6.43, 17.68], [2.23, 3.9, 17.69], [-0.01, 4.3, 19.1], [3.72, 2.15, 18.77], [1.86, 1.08, 30.76], [-0.0, 2.15, 30.13], [-0.0, 0.01, 29.33], [-0.0, 2.16, 27.83], [-0.0, 0.01, 27.04], [1.86, 1.08, 26.25], [-0.0, 0.01, 24.76], [1.83, 1.08, 23.96], [-0.01, 2.14, 23.15], [1.79, 1.06, 21.69], [-0.03, 2.16, 20.8], [7.43, 0.01, 19.98], [5.58, 1.08, 30.76], [3.72, 2.15, 30.13], [3.72, 0.01, 29.33], [3.72, 2.16, 27.83], [3.72, 0.01, 27.04], [5.58, 1.08, 26.25], [3.71, 0.01, 24.74], [5.6, 1.06, 23.96], [3.72, 2.16, 23.33], [5.63, 1.04, 21.69], [3.72, 2.16, 21.09], [3.77, 0.09, 20.24], [-0.0, 4.31, 30.76], [-1.86, 5.38, 30.13], [-1.86, 3.23, 29.33], [-1.86, 5.38, 27.83], [-1.86, 3.23, 27.04], [-0.0, 4.3, 26.25], [-1.86, 3.23, 24.74], [-0.0, 4.3, 23.92], [-1.87, 5.39, 23.15], [-0.0, 4.31, 21.71], [-1.85, 5.4, 20.8], [5.48, 3.24, 20.24], [3.72, 4.31, 30.76], [1.86, 5.38, 30.13], [1.86, 3.23, 29.33], [1.86, 5.38, 27.83], [1.86, 3.23, 27.04], [3.72, 4.3, 26.25], [1.86, 3.24, 24.74], [3.72, 4.33, 23.96], [1.87, 5.38, 23.15], [3.73, 4.37, 21.69], [1.87, 5.36, 20.8], [1.9, 3.14, 20.23]], "relaxed_positions_A": [[-2.81, 4.87, 7.74], [5.63, 0.0, 7.74], [0.91, 1.57, 7.73], [-1.45, 2.51, 7.64], [2.9, 0.0, 7.64], [2.27, 3.94, 7.64], [-0.0, 4.3, 8.7], [3.72, 2.15, 8.7], [6.52, 1.6, 10.16], [-1.87, 6.44, 10.15], [2.8, 4.84, 10.16], [-2.25, 3.9, 10.12], [4.51, 0.0, 10.12], [1.47, 2.54, 10.12], [3.72, 2.15, 11.39], [-0.0, 4.29, 11.39], [4.65, 4.83, 12.67], [1.86, 6.44, 12.67], [0.93, 1.61, 12.67], [-1.46, 2.53, 12.67], [-0.8, 6.44, 12.67], [2.26, 3.92, 12.67], [-0.0, 4.3, 13.95], [3.72, 2.15, 13.94], [6.52, 1.59, 15.18], [1.84, 0.0, 15.18], [2.8, 4.85, 15.18], [-2.25, 3.92, 15.25], [0.8, 6.43, 15.25], [1.45, 2.54, 15.25], [3.72, 2.15, 16.39], [-0.0, 4.3, 16.53], [-2.79, 4.84, 17.84], [1.86, 6.44, 17.85], [0.92, 1.62, 17.84], [-1.47, 2.56, 17.71], [-0.78, 6.44, 17.71], [2.24, 3.9, 17.71], [-0.0, 4.3, 19.14], [3.71, 2.15, 18.79], [1.86, 1.08, 30.82], [-0.0, 2.15, 30.19], [-0.0, 0.0, 29.39], [-0.0, 2.15, 27.88], [-0.0, 0.0, 27.09], [1.86, 1.08, 26.3], [0.0, 0.0, 24.8], [1.84, 1.06, 24.0], [-0.0, 2.14, 23.18], [1.8, 1.05, 21.71], [-0.02, 2.16, 20.82], [7.44, 0.0, 20.01], [5.58, 1.08, 30.82], [3.72, 2.15, 30.19], [3.72, 0.0, 29.39], [3.72, 2.15, 27.88], [3.72, 0.0, 27.09], [5.58, 1.08, 26.3], [3.72, -0.01, 24.79], [5.6, 1.06, 24.01], [3.72, 2.15, 23.35], [5.63, 1.05, 21.71], [3.72, 2.15, 21.1], [3.77, 0.09, 20.27], [-0.0, 4.3, 30.82], [-1.86, 5.37, 30.19], [-1.86, 3.22, 29.39], [-1.86, 5.37, 27.88], [-1.86, 3.22, 27.09], [-0.0, 4.3, 26.3], [-1.85, 3.23, 24.79], [0.0, 4.3, 23.96], [-1.87, 5.38, 23.18], [-0.0, 4.3, 21.75], [-1.85, 5.38, 20.82], [5.48, 3.23, 20.26], [3.72, 4.3, 30.82], [1.86, 5.37, 30.19], [1.86, 3.22, 29.39], [1.86, 5.37, 27.88], [1.86, 3.22, 27.09], [3.72, 4.3, 26.3], [1.86, 3.23, 24.79], [3.72, 4.32, 24.0], [1.87, 5.38, 23.18], [3.72, 4.37, 21.71], [1.86, 5.36, 20.82], [1.9, 3.14, 20.27]], "largest_force_eV_per_A": 0.018}, "run_times": ["structure search with the learned potential PET-MAD and D3 (88 atoms): 150 s on 16 vCPUs (Intel Xeon).", "r²SCAN+rVV10 relaxation of a slab in our DFT code, 7 runs (40 to 88 atoms): 60 to 445 s each on 16 vCPUs (AMD EPYC, Intel Xeon).", "r²SCAN+rVV10 single point of a slab in our DFT code, 7 runs (40 to 88 atoms): 35 to 332 s each on 16 vCPUs (AMD EPYC, Intel Xeon)."]}